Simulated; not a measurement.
{"guest": "H", "face": "Cu(110)", "about": "H in place of Cu, from the face inwards. That bears on whether it gathers at the face of a growing film of Cu, or is buried in it.", "method": "Plane-wave PAW DFT in VASP 6.6.1, with its usual datasets at 450 eV. rev-vdW-DF2 made the structures, from the proposals of the learned potential PET-MAD. RPBE, BEEF-vdW and r²SCAN+rVV10 are single points on those, with all lengths scaled to each one's own lattice. The face is an ideal one, in a small cell with no other defect, and energies are electronic unless they say otherwise. The slab is Cu54, 10.1 Å thick with its lowest 18 atoms held, in a cell of 0.55 nm² by 23.7 Å. Its k-mesh is 3×3 for structures and 7×7 for energies, which are extrapolated from a Gaussian smearing of 0.2 eV, and have a dipole correction. The slab's runs have no spin, and each state was tested for a magnet from one start in rev-vdW-DF2. Against rev-vdW-DF2's, lengths are +2.0% in RPBE, +1.6% in BEEF-vdW, -1.0% in r²SCAN+rVV10. The guest is counted from ½ H2, in the gas, and the atom that it replaces from solid Cu.", "search": "One Cu atom was replaced in each of 4 of its planes. At each site, PET-MAD relaxed 32 starts up to 1.5 Å off the site, and DFT the lowest one or two that stayed within 2.4 Å of it and left the other atoms on theirs. Any structure in which whole planes of the film had slid was set aside, even if lower, since these values are for the unfaulted film. The guest may be lower between the atoms, on top of the face, or where a neighbour has filled the site, none of which is sought here, and nor is any barrier.", "known_errors": ["Our check against measurements, mostly quoted ones, had only lone atoms in pure metals, with no halogen and only two on a lattice site. It added the interstitials' zero-point energies. For the deepest H's energy against the enthalpy of solution in the bulk, in 14 cases (H), rev-vdW-DF2 was off by a mean 0.11 eV (24% of their mean size), and by 21% in the changes between them, which met our mark. The first figure is 42% in RPBE, 52% in BEEF-vdW and 23% in r²SCAN+rVV10. For the face's state against the deepest, beside the enthalpy of segregation, in 15 cases (C, S, Si and H), rev-vdW-DF2 was off by a mean 0.29 eV (23% of their mean size), and by 56% in the changes between them, which missed our mark. The first figure is 25% in RPBE, 25% in BEEF-vdW and 30% in r²SCAN+rVV10. Those on a lattice site were off by 0.70 eV (50%) and 0.75 eV (79%), against measurements that we had marked beforehand as weak.", "In random samples, the differences between a case's states and tops moved by a mean 0.01 eV (1% of their mean size) and at most 0.10 eV, in 174 cases, with two more k-points each way in rev-vdW-DF2. Lone atoms' formation energies then moved by a mean 0.01 eV (1% of their mean size) and at most 0.14 eV, in 171 cases. The Bader charges' grid wasn't tested.", "Our DFT code, a second code with its own datasets, differed on the energies between states and tops by a mean 0.02 eV (1% of their mean size) and at most 0.14 eV, in 122 cases, and in r²SCAN+rVV10 by a mean 0.02 eV (1% of their mean size) and at most 0.15 eV, in 122 cases. It didn't repeat the formation energies.", "On lattice sites, a larger slab moved those differences in rev-vdW-DF2 by a mean 0.11 eV (13% of their mean size) and at most 0.53 eV, in 18 cases, and the formation energies by a mean 0.09 eV (5% of their mean size) and at most 0.59 eV, in 20 cases.", "Between the atoms, a larger slab moved those differences in rev-vdW-DF2 by a mean 0.08 eV (4% of their mean size) and at most 0.37 eV, in 9 cases, and the formation energies by a mean 0.05 eV (4% of their mean size) and at most 0.20 eV, in 9 cases.", "With three times the starts, on the same potential, 1 of 119 states and 1 of 15 tops were new or over 0.05 eV lower."], "sites": [{"site_under_the_outermost_atoms_Å": 0.0, "the_guest_lies": "at the side of the vacancy, whose own cost these energies include", "formation_energy_eV": {"rev-vdW-DF2": 0.18, "RPBE": 0.28, "BEEF-vdW": 0.33, "r²SCAN+rVV10": 0.1, "range": "0.23 eV, 103% of their mean size", "signs": "agree"}, "energy_over_that_at_3.7_Å_eV": {"rev-vdW-DF2": -1.13, "RPBE": -1.03, "BEEF-vdW": -1.08, "r²SCAN+rVV10": -1.24, "range": "0.21 eV, 19% of their mean size", "signs": "agree"}, "in_rev-vdW-DF2": {"move_off_the_site_Å": 1.92, "height_over_the_clean_face's_outermost_atoms_Å": 0.11, "nearest_neighbours_Å": {"Cu": [1.72, 1.75, 1.76]}, "bader_charge_e": -0.23, "largest_move_of_a_film_atom_Å": 0.08, "it_and_its_neighbours_Å": "H 0.00 0.00 0.11; Cu -1.62 -0.56 -0.03; Cu 0.56 -1.14 -1.10; Cu -0.27 1.25 -1.10"}}, {"site_under_the_outermost_atoms_Å": 1.2, "the_guest_lies": "at the side of the vacancy, whose own cost these energies include", "formation_energy_eV": {"rev-vdW-DF2": 0.84, "RPBE": 0.89, "BEEF-vdW": 0.91, "r²SCAN+rVV10": 0.84, "range": "0.07 eV, 8% of their mean size", "signs": "agree"}, "energy_over_that_at_3.7_Å_eV": {"rev-vdW-DF2": -0.48, "RPBE": -0.42, "BEEF-vdW": -0.5, "r²SCAN+rVV10": -0.5, "range": "0.08 eV, 17% of their mean size", "signs": "agree"}, "in_rev-vdW-DF2": {"move_off_the_site_Å": 2.1, "height_over_the_clean_face's_outermost_atoms_Å": 0.3, "nearest_neighbours_Å": {"Cu": [1.74, 1.75, 1.79]}, "bader_charge_e": -0.25, "largest_move_of_a_film_atom_Å": 0.18, "it_and_its_neighbours_Å": "H 0.00 0.00 0.30; Cu 1.69 0.27 -0.04; Cu -1.47 -0.87 -0.05; Cu -0.35 0.97 -1.16"}}, {"site_under_the_outermost_atoms_Å": 2.5, "the_guest_lies": "at the side of the vacancy, whose own cost these energies include", "formation_energy_eV": {"rev-vdW-DF2": 1.21, "RPBE": 1.23, "BEEF-vdW": 1.31, "r²SCAN+rVV10": 1.23, "range": "0.10 eV, 8% of their mean size", "signs": "agree"}, "energy_over_that_at_3.7_Å_eV": {"rev-vdW-DF2": -0.11, "RPBE": -0.08, "BEEF-vdW": -0.1, "r²SCAN+rVV10": -0.11, "range": "0.03 eV, of values near zero", "signs": "agree"}, "in_rev-vdW-DF2": {"move_off_the_site_Å": 1.64, "height_over_the_clean_face's_outermost_atoms_Å": -3.62, "nearest_neighbours_Å": {"Cu": [1.8, 1.8, 1.82, 1.83, 1.98]}, "bader_charge_e": -0.2, "largest_move_of_a_film_atom_Å": 0.21, "it_and_its_neighbours_Å": "H 0.00 0.00 -3.62; Cu -0.45 1.30 -2.45; Cu -1.73 -0.51 -3.72; Cu 1.68 0.69 -3.72; Cu 0.41 -1.13 -5.00; Cu -0.46 1.30 -5.03"}}, {"site_under_the_outermost_atoms_Å": 3.7, "the_guest_lies": "at the side of the vacancy, whose own cost these energies include", "formation_energy_eV": {"rev-vdW-DF2": 1.32, "RPBE": 1.31, "BEEF-vdW": 1.4, "r²SCAN+rVV10": 1.34, "range": "0.09 eV, 7% of their mean size", "signs": "agree"}, "in_rev-vdW-DF2": {"move_off_the_site_Å": 1.73, "height_over_the_clean_face's_outermost_atoms_Å": -2.49, "nearest_neighbours_Å": {"Cu": [1.81, 1.81, 1.82, 1.85, 1.9]}, "bader_charge_e": -0.21, "largest_move_of_a_film_atom_Å": 0.06, "it_and_its_neighbours_Å": "H 0.00 0.00 -2.49; Cu -1.72 -0.56 -2.51; Cu 1.69 0.65 -2.51; Cu 0.41 -1.17 -1.15; Cu -0.45 1.26 -3.77; Cu -0.45 1.26 -1.15"}}], "doubts": ["Some of these results are doubtful; see the notes after them."], "notes_on_the_results": {"doubts": ["The state at 0.0 Å isn't the lowest that was found. A structure with the guest over 2.4 Å from the site lies 0.05 eV lower, in rev-vdW-DF2 on the structures' mesh, and such structures weren't sought for themselves.", "The state at 1.2 Å isn't the lowest that was found. A structure with one of the film's atoms moved by over 1.5 Å lies 0.71 eV lower, in rev-vdW-DF2 on the structures' mesh, and such structures weren't sought for themselves."]}, "run_times": ["rev-vdW-DF2 single points on a crystal at several volumes in VASP (1 atoms): 406 s on 16 vCPUs (AMD EPYC).", "RPBE single points on a crystal at several volumes in VASP (1 atoms): 24 s on 16 vCPUs (AMD EPYC).", "BEEF-vdW single points on a crystal at several volumes in VASP (1 atoms): 333 s on 16 vCPUs (AMD EPYC).", "r²SCAN+rVV10 single points on a crystal at several volumes in VASP (1 atoms): 81 s on 16 vCPUs (AMD EPYC).", "a search with the learned potential PET-MAD, 5 runs (54 atoms): 49 to 72 s each on 16 vCPUs (AMD EPYC).", "rev-vdW-DF2 relaxation of a slab in VASP, with the learned potential PET-MAD choosing the steps, 11 runs (54 atoms): 444 to 1,336 s each on 16 vCPUs (AMD EPYC).", "rev-vdW-DF2 single point on a slab in VASP, with Bader's charges by critic2, 7 runs (54 atoms): 718 to 1,208 s each on 16 vCPUs (AMD EPYC, Intel Xeon).", "RPBE, BEEF-vdW and r²SCAN+rVV10 single points on a slab in VASP, 5 runs (54 atoms): 3,442 to 7,473 s each on 16 vCPUs (AMD EPYC).", "rev-vdW-DF2 test for spin in VASP, 5 runs (54 atoms): 872 to 1,312 s each on 16 vCPUs (AMD EPYC).", "rev-vdW-DF2 relaxation of a molecule, and its single points in four functionals, in VASP (2 atoms): 132 s on 16 vCPUs (AMD EPYC)."]}